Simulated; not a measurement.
{"formula": "GaCrCl2F", "space_group": "P4/mmm", "property": "electric field gradients and quadrupole couplings", "method": {"name": "r²SCAN+U (U = 1 eV on Cr)", "program": "dft", "known_error": "In our tests on 74 crystals, none a known magnet or with a U, 83 quadrupole couplings lay typically 10% from the measured ones, but small ones can be far off, and in four salts with nearly degenerate d orbitals Fe's Mössbauer splittings were mostly 1.6 to 3 times too large."}, "notes": ["The gradients are for atoms at rest. Vzz is the tensor's principal value of largest size. A coupling is the size of eQVzz/h, for the isotope's tabulated quadrupole moment Q (Stone, IAEA, INDC(NDS)-0833, 2021).", "The remaining notes are on the crystal's structure and ground state.", "In our tests on five chlorides and bromides, the gap in r²SCAN with a U was up to 1.5 eV too narrow. We have tested no fluoride, whose gap may be several eV too narrow.", "r²SCAN+U can choose the wrong magnetic order, or give one to a crystal that really has none."], "caution": "The crystal's structure or ground state is in some doubt; see the notes after the results.", "structure": {"cell": {"a": 5.131, "c": 3.884}, "sites": [["Ga", "1a", 0, 0, 0], ["Cr", "1d", 0.5, 0.5, 0.5], ["Cl", "2e", 0, 0.5, 0.5], ["F", "1c", 0.5, 0.5, 0]], "relaxed_in": "r²SCAN+U (U = 1 eV on Cr)", "starting_structure": "a calculated one from the Alexandria database"}, "values": {"sites": {"Ga": {"Vzz_1e21_V_per_m2": 0.39, "asymmetry": 0.46, "isotope": "69Ga", "quadrupole_coupling_size_MHz": 1.61, "highest_NQR_line_MHz": 0.831}, "Cr": {"Vzz_1e21_V_per_m2": 6.09, "asymmetry": 0.19, "isotope": "53Cr", "quadrupole_coupling_size_MHz": 22.1, "highest_NQR_line_MHz": 11.1}, "Cl": {"Vzz_1e21_V_per_m2": 6.35, "asymmetry": 0.64, "Vzz_axis": "at right angles to c (towards a neighbouring Cr)", "isotope": "35Cl", "quadrupole_coupling_size_MHz": 12.5, "highest_NQR_line_MHz": 6.69}, "F": {"Vzz_1e21_V_per_m2": 11.4, "asymmetry": 0.01}}}, "ground_state": {"method": "r²SCAN+U", "program": "dft", "energy_above_hull_meV_per_atom": 115, "magnetic_order": "antiferromagnetic", "kind_of_order_is_decided_in_this_method": false}, "notes_on_the_results": {"notes": ["By Löwdin's projections, Cl's p orbital along the axis of Vzz holds 1.80 electrons, and the two across it 1.85 each on average. These counts move charge from anions to cations, so they compare only between sites with like neighbours, and to about 0.03 electron. In our tests an imbalance of under 0.2 electron followed the gradient poorly.", "The gradients are those of the magnetic state, whose order, uneven filling of the orbitals or slight distortion can give a site a gradient or an asymmetry that the structure's symmetry forbids. Where it makes a site's atoms differ, the largest is given. Vzz runs from +5.02 to +6.35 at Cl. An NQR line leaves out the hyperfine field of that order, which would split it.", "The remaining notes are on the crystal's structure and ground state.", "The magnetic order is in doubt, since the runs that ranked the orders may have filled the orbitals differently.", "In its magnetic order, a distortion strains the crystal by up to 0.8%, which is averaged out in the structure that is given.", "The electrons with a U may settle in several states, and this is the lowest that a search found in this cell."]}, "run_times": {"this_property": ["r²SCAN+U single point with electric field gradients (10 atoms, 512 k-points, spin-polarised): 19 s on 16 vCPUs (Intel Xeon).", "r²SCAN+U single point (10 atoms, 512 k-points, spin-polarised): 9 s on 16 vCPUs (AMD EPYC).", "Together these used 7.5 vCPU-minutes."]}}